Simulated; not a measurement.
{"formula": "RuO2", "space_group": "Pa-3", "property": "relaxed structure and ground state", "method": {"name": "r²SCAN+D4", "program": "dft", "in_general": "The crystal is relaxed with density functional theory in a plane-wave PAW code, using r²SCAN+D4, with spin. That is r²SCAN, a meta-GGA functional, with the D4 correction for dispersion forces. DFT starts from a learned potential's guess (PET-MAD or PET-OMat) where that lies near the starting structure, and from the starting structure too where the guess goes far. A few collinear magnetic orders are tried wherever a moment survives, and the relaxation keeps the starting symmetry unless such an order lowers it. All this is at 0 K, for perfectly ordered crystals, without zero-point energy, spin–orbit coupling or a Hubbard U. D4 adds an attraction between pairs of atoms, whose strength goes by their elements, their numbers of neighbours and their estimated charges, and a term for triples. For many elements the pairs' strength can change abruptly with the number of neighbours, which put steps of up to 40 meV per atom in the energies of their measured crystals as we scaled the cells. Such steps turned up with Be, Na, Mg, K, Ca, Cr, Mn, Fe, Co, Ni, Rb, Sr, Tc, Ru, Pd, In, Sn, Cs, Ba, Eu, Re, Os, Tl and Pb, though seldom with some of them. Smaller ones, of up to about 7 meV per atom, also turned up with some of the other elements, most often Mo and W.", "caveats": ["The ground state's runs didn't search the filling of the open d or f shell, so a state of lower energy, perhaps with a gap, may have been missed."]}, "notes": ["The dispersion term of r²SCAN+D4 can change abruptly with an atom's number of neighbours. As we scaled measured crystals' cells, this put steps of up to 19 meV per atom in the energies of some with Ru. We didn't check this crystal or its elements' references for such a step. One could make its cell and energy wrong."], "structure": {"cell": {"a": 4.838}, "sites": [["Ru", "4a", 0, 0, 0], ["O", "8c", 0.3505, 0.3505, 0.3505]], "relaxed_in": "r²SCAN+D4", "starting_structure": "a calculated one from the Materials Project", "before_relaxation": {"space_group": "Pa-3", "cell": {"a": 4.842}, "sites": [["Ru", "4a", 0, 0, 0], ["O", "8c", 0.3509, 0.3509, 0.3509]]}}, "values": {"volume_Å3_per_atom": 9.44, "density_g_per_cm3": 7.81, "formation_energy_eV_per_atom": -1.166, "band_gap_eV": 0.0, "magnetic_order": "antiferromagnetic", "net_spin_moment_μB_per_formula_unit": 0.0, "largest_atomic_spin_moment_μB": 0.53}, "notes_on_the_results": {"notes": ["Relaxed RuO₂: space group Pa-3, 12 atoms in the primitive cell, 9.44 Å³ per atom, 7.81 g/cm³", "Neighbours: Ru has 6 O at 1.98 Å [RuO₆ octahedron, angles 82 to 98°]. O has 3 Ru at 1.98 Å. The shortest Ru–Ru distance is 3.42 Å.", "Formation energy: −1.166 eV per atom, from hcp Ru (space group P6_3/mmc) and O₂ molecules.", "Magnetism: undecided, since the lowest states are too close to rank with confidence. The results here are for one of them, which is antiferromagnetic, with no net moment. Spins are opposed in 2/3 of the Ru–Ru pairs at 3.42 Å and in none at 4.84 Å. The spins form alternating (100) layers, 2.4 Å apart. The moments within atomic spheres, whose radii are about 0.4 of each atom's shortest bond and so grow with it, are Ru ±0.53 μB.", "This is the lowest state found from eight collinear starts. On the structure relaxed from parallel spins, rougher runs with fewer k-points give the states these energies in meV per Ru, by the share of Ru–Ru pairs that are opposed: this order (2/3 at 3.41 Å), −0.6; no moments, 0. With the full k-points, and relaxed only where that promised a gain, this state lies 3.3 meV per Ru below the state whose large Ru spins are parallel.", "Band gap (r²SCAN+D4): none, so it is a metal. The density of states at the Fermi level, averaged over about 0.1 eV, is 0.41 per eV per atom."]}, "run_times": {"this_calculation": ["r²SCAN+D4 single point, 6 runs (12 atoms): from 4 s (250 k-points, light settings) to 44 s (250 k-points, spin-polarised, light settings) on 4 vCPUs, summing to 1.8 min.", "r²SCAN+D4 single point, 7 runs (spin-polarised): from 18 s to 66 s (both of those: 24 atoms, 128 k-points, light settings) on 16 vCPUs, summing to 3.9 min.", "r²SCAN+D4 relaxation, 2 runs (12 atoms, 432 k-points): 8 s (4 steps) and 2.8 min (spin-polarised, 5 steps) on 16 vCPUs.", "r²SCAN+D4 single point with band energies (12 atoms, 700 k-points, bands at 534 k-points, spin-polarised): 52 s on 16 vCPUs (AMD EPYC).", "Together these used 2.2 vCPU-hours."]}}